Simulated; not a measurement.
{"formula": "IrO2", "space_group": "Pa-3", "property": "optical response and colour of a metal", "method": {"name": "r²SCAN", "program": "dft", "known_error": "In our tests on 21 metals, its reflectance near 633 nm missed the measured one by 4 percentage points in the median, but by 19 to 28 in copper, TiN and AuAl₂, and in an earlier test by 38 in VN."}, "notes": ["The spectrum is that of independent particles, without local fields or spin–orbit coupling. The free electrons' damping isn't calculated, but taken as 0.1 eV. The transitions between bands are smeared by 0.1 eV, and their lifetimes, which would smooth peaks and dips, are left out.", "A reflectance is a flat surface's at normal incidence, and the colour is that of its mirror reflection in daylight. They and ε are means over polarisations. The film is free-standing and has that mean ε, and the sunlight is AM1.5G. The sphere is far smaller than the wavelength, and a value for a range is a mean over photon energy. The dip is the lowest clear local minimum from 390 to 750 nm, and its place is only rough.", "These are the figures of the magnetic order that is given, and can change much with that order. The plasma energy and colour can be far off if the moments are false.", "The lowest plasmon is taken as the first energy at which ε₁ rises through zero with an ε₂ under 2, or under 5 if that zero is sharp.", "The remaining notes are on the crystal's structure and ground state.", "A real form can lie above another if it is made at high pressure or temperature. DFT can also misrank two forms, as r²SCAN puts rutile above anatase, and hcp Co above bcc.", "Without a U, r²SCAN can turn an insulating oxide or halide with moments into a metal.", "r²SCAN can give a metal moments that are too large, or that the real one lacks, and can choose the wrong order."], "caution": "The crystal's structure or ground state is in some doubt; see the notes after the results.", "values": {"unscreened_plasma_energy_of_free_electrons_eV": 3.13, "lowest_plasmon_eV": null, "interband_onset_eV": null, "reflectance_percent": {"450 nm": 19, "550 nm": 18, "633 nm": 30, "650 nm": 33}, "permittivity_at_633_nm": {"ε1": 0.29, "ε2": 5.2}, "dip_in_reflectance": {"wavelength_nm": 500, "reflectance_percent": 15}, "interband_ε2": {"0.5 eV": 22, "0.75 eV": 22, "1 eV": 17, "1.25 eV": 15, "1.5 eV": 9.9, "2 eV": 4.8, "3 eV": 3.1, "5 eV": 5.4}, "colour_CIELAB": {"L*": 52, "a*": 15, "b*": 3, "C*": 16}, "sunlight_absorbed_by_an_opaque_piece_percent": 61, "daylight_through_a_10_nm_film_percent": 69, "absorption_of_a_small_sphere_in_water_um2_per_um3": {"400 to 700 nm": 16, "700 to 1350 nm": 13}, "mean_interband_ε2_from_800_to_2500_nm": 17}, "structure": {"cell": {"a": 4.884}, "sites": [["Ir", "4a", 0, 0, 0], ["O", "8c", 0.3494, 0.3494, 0.3494]], "relaxed_in": "r²SCAN", "starting_structure": "a calculated one from the Materials Project"}, "ground_state": {"method": "r²SCAN", "program": "dft", "energy_above_hull_meV_per_atom": 82, "magnetic_order": "ferromagnetic"}, "notes_on_the_results": {"notes": ["The mean ε₁ first rises through zero at 1.90 eV, but with an ε₂ of 5.6 that is too damped to count as a plasmon. The mean ε has no plasmon up to 24 eV.", "Up to 8 eV, the mean ε₂ of the transitions between bands has local peaks of 9.7 at 4.2 eV and 10 at 6.3 eV. It is already over 1 at 0.3 eV, the lowest energy that is looked at, so no onset is given.", "Between 0.5 and 5 eV, a small sphere of it in water absorbs with its most prominent peak at 1.95 eV, where its cross-section for each volume is 26 μm² per μm³ and ε is 0.25 + 5.3i. By 5 eV that cross-section has risen further, to 36. The sphere's plasmon needs ε₁ near −3.5 and a small ε₂.", "The remaining notes are on the crystal's structure and ground state.", "The crystal lies 82 meV per atom above another structure of this formula, a measured one (COD 2101854) in space group P4_2/mnm.", "Spin–orbit coupling takes the ground state's density of states at the Fermi level from 0.48 to 0.61 per eV per atom."]}, "run_times": {"this_property": ["r²SCAN single point with independent-particle optics (12 atoms, 864 k-points, 61 empty bands, spin-polarised): 4.7 min on 16 vCPUs (AMD EPYC)."]}}